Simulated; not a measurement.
{"formula": "K3Sc3SnS8", "space_group": "R-3m", "property": "spin–orbit splittings at the band edges", "method": {"name": "r²SCAN with spin–orbit coupling", "program": "dft", "known_error": "In our tests on 11 semiconductors with no atom heavier than tellurium, r²SCAN's split-off energies were typically 5% under the measured ones (in Carrier and Wei, arXiv:cond-mat/0403409), while its gaps are usually too narrow, and its spin splittings have had only one test against measurement (Sakano et al., arXiv:1205.3005)."}, "notes": ["The bands, and so the gap, were made self-consistent with spin–orbit coupling, with no atom moved.", "The crystal has an inversion, which with time reversal keeps every level twofold, so no band's spins are split."], "values": {"r²SCAN_gap_without_the_coupling_eV": 0.94, "r²SCAN_gap_with_the_coupling_eV": 0.91, "valence_top_at": "Γ", "conduction_bottom_at": "Γ", "valence_spin_splitting_meV": 0, "valence_spin_splitting_coefficient_α_eV_Å": 0, "conduction_spin_splitting_meV": 0, "conduction_spin_splitting_coefficient_α_eV_Å": 0}, "structure": {"cell": {"a": 7.56, "c": 22.256}, "sites": [["K", "9d", 0.5, 0, 0.5], ["Sc", "9e", 0.5, 0, 0], ["Sn", "3a", 0, 0, 0], ["S", "6c", 0, 0, 0.27], ["S", "18h", 0.1654, 0.8346, 0.0637]], "relaxed_in": "r²SCAN", "starting_structure": "a calculated one from the Alexandria database"}, "ground_state": {"method": "r²SCAN", "program": "dft", "energy_above_hull_meV_per_atom": 3, "magnetic_order": "none"}, "notes_on_the_results": {"notes": ["Without the coupling, neither edge is a threefold level that lies clear of the other bands, so no split-off energy is given.", "The remaining notes are on the crystal's structure and ground state.", "At its size, the gap in r²SCAN is typically 20 to 40% too narrow, by our tests, and can be under half the real one."]}, "run_times": {"this_property": ["r²SCAN+SOC single point with band energies (15 atoms, 50 k-points, with a search for the band edges over many further k-points): 22 s on 16 vCPUs (Intel Xeon)."]}}